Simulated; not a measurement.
{"formula": "C8H16Ba2O14", "space_group": "P-1", "property": "band gap under pressure", "method": {"name": "r²SCAN+rVV10, from cells of slightly less and more volume with the shape and atoms relaxed, at 0 K", "program": "dft", "known_error": "In our tests of r²SCAN on nine mostly stiff crystals without moments, the gap's dE/d ln V was on average 1.0 eV from the measured one and its dE/dP 7 meV per GPa, though a soft crystal's error per GPa can be many times that."}, "notes": ["The remaining notes are on the crystal's structure and ground state.", "The gap in r²SCAN+rVV10 is typically 20 to 30% too narrow, by our tests."], "caution": "Some of these results are doubtful; see the notes after them.", "structure": {"cell": {"a": 6.256, "b": 7.873, "c": 8.888, "alpha": 104.29, "beta": 103.46, "gamma": 106.18}, "sites": [["Ba", "2i", 0.1492, 0.2654, 0.4223], ["H", "2i", 0.1867, 0.7239, 0.9758], ["H", "2i", 0.1842, 0.145, 0.8334], ["H", "2i", 0.2215, 0.3791, 0.0557], ["H", "2i", 0.2353, 0.0638, 0.9746], ["H", "2i", 0.2734, 0.8965, 0.4221], ["H", "2i", 0.3704, 0.0398, 0.6004], ["H", "2i", 0.3884, 0.0173, 0.2026], ["H", "2i", 0.4497, 0.7764, 0.7615], ["C", "2i", 0.1107, 0.5715, 0.9376], ["C", "2i", 0.1605, 0.4967, 0.081], ["C", "2i", 0.1678, 0.4879, 0.7864], ["C", "2i", 0.3185, 0.6394, 0.2459], ["O", "2i", 0.1648, 0.027, 0.856], ["O", "2i", 0.1736, 0.5782, 0.6853], ["O", "2i", 0.1979, 0.334, 0.7606], ["O", "2i", 0.2232, 0.9589, 0.51], ["O", "2i", 0.3718, 0.8117, 0.2611], ["O", "2i", 0.3857, 0.1403, 0.2016], ["O", "2i", 0.3797, 0.5809, 0.3624]], "relaxed_in": "r²SCAN+rVV10", "starting_structure": "a measured one from the Crystallography Open Database"}, "values": {"gap_slope_with_pressure_meV_per_GPa": null, "gap_slope_with_log_volume_eV": null, "least_direct_gap_slope_with_log_volume_eV": null, "hydrostatic_bulk_modulus_GPa": 29.7}, "ground_state": {"method": "r²SCAN+rVV10", "program": "dft", "energy_above_hull_meV_per_atom": 88, "band_gap_eV": 4.98, "magnetic_order": "none"}, "notes_on_the_results": {"notes": ["With 2% less and more volume (steps of 0.02 in ln V), and the shape and atoms relaxed, the pressure changes by +0.61 and −0.57 GPa, which is a bulk modulus of 29.7 GPa. Each 1% of volume changes a by 0.86%, b by 0.31% and c by 0.13%, and the angles too.", "The r²SCAN+rVV10 gap changes by −25 meV when squeezed and by +16 meV when stretched. Those make no single slope. The squeezed side alone gives a dE/d ln V of 1.26 eV and the stretched side 0.79, and neither counts as a result.", "The least direct gap changes by −25 meV when squeezed and by +16 meV when stretched. Those make no single slope. The squeezed side alone gives a dE/d ln V of 1.26 eV and the stretched side 0.79, and neither counts as a result."]}, "run_times": {"this_property": ["r²SCAN+rVV10 relaxation in a fixed cell, 9 runs (40 atoms, 120 k-points): from 33 s (4 steps) to 74 s (9 steps) on 16 vCPUs (AMD EPYC), summing to 8.3 min.", "r²SCAN+rVV10 single point with band energies, 3 runs (40 atoms, 36 k-points): from 15 s (bands at 77 k-points) to 20 s (bands at 78 k-points) on 16 vCPUs (AMD EPYC), summing to 52 s.", "Together these used 2.4 vCPU-hours."]}}